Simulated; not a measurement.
{"step": "AlH3(N(CH3)3)* → AlH2(N(CH3)3)* + H*", "covered_by": "Cl*, 6 in the cell, or 5.9 a nm²", "face": "Ru(0001)", "about": "Part of a network of reactions for the thermal atomic layer deposition of Ru on itself. The slab was cut from the crystal at rev-vdW-DF2's lattice (a = 2.711, c = 4.276 Å), and is 6.4 Å thick, with its lowest 50% of atoms held. In rev-vdW-DF2's tests of this slab with Cl, CO and an adatom, a finer k-mesh than the energies' moved an energy of adsorption by up to 0.01 eV (0.5%), a wider cell (where the site was the same) by 0.01 eV (0.6%), and more held layers by 0.07 eV (3.3%), where the percentages are of those energies' mean size.", "method": "Plane-wave PAW DFT in our DFT code. rev-vdW-DF2 made the structures and vibrations, from starts that learned potentials proposed, and r²SCAN+rVV10, optB88-vdW and RPBE are single points on those structures. optB88-vdW is close kin to rev-vdW-DF2, so their agreement shows little. RPBE has no dispersion, so it binds large fragments too weakly, to the slab and to each other. A star marks what is adsorbed. Energies are electronic, with no zero-point energy unless they say so. PET-MAD ran with D3 dispersion. The slab is Ru64, with its lowest 32 atoms held, in a cell of 1.02 nm² by 25 Å, with a dipole correction. Its k-mesh is 2×2 shifted for structures and 3×3 shifted for energies, which are extrapolated from a Gaussian smearing of 0.2 eV. Each energy had a search for lower electronic states. rev-vdW-DF2's also tested for a magnet, and the other methods have spin only where it found one. In a bond or a structure the slab's atoms are marked (s) and the layer's (l), and z is from the slab's highest atom under the layer alone. Atoms count as bonded within 1.22 times the sum of their covalent radii plus 0.1 Å, and hollows of different stacking aren't told apart. Wavenumbers are with the slab held still, so by the reduced mass the stretch of a bond to one of its atoms is too low, by up to about half where that atom is much the lighter. The layer is held still too, so the stretch of a heavy atom's bond to one of its light atoms can be several times too low. The layer's copies are spectators, and whatever the equation names is added to them. Every structure has that same count, which stay whole on the slab but are arranged anew, and its energy is taken against the layer alone, as its own search arranged it, which needn't be the lowest way. What is added can squeeze the spectators into the rest of a small cell, which can cost more than on a wide face at this coverage. Only a metal atom that is added, bare or in a complex, may bond to spectators, and not if one of its ligands is their like. Any other bond to one counts as another species, and so as another step. Whether such a layer would form, or last at a process's temperature, isn't tested here. Each reactant and product is at its lowest found, in a cell of its own with the whole layer. But AlH3(N(CH3)3)* was sought by landing the free molecule, so a lower form may lie behind a barrier. A path may pass through such a form, and the values still count from the given one.", "the_layer_alone_in_rev-vdW-DF2": {"copies_by_their_bonds": {"Cl to 3 Ru": 4, "Cl to 2 Ru": 2}}, "search": "The learned potential PET-MAD began 18 scans and 40 guesses with the bonds half made, tried tops in 80 further arrangements of the spectators, and refined the lowest. DFT tried 4 of its lowest paths, and a lower one may exist. Moves between sites, of the spectators too, are taken to be faster than the step.", "known_errors": ["Against 15 barriers of small molecules on Ru, Rh, Ir and NiAl, derived from measurements (three are those of functionals that match molecular beams, one of them RPBE), the mean absolute error was 0.41 eV (46% of the mean size) in rev-vdW-DF2, 0.50 (55%) in r²SCAN+rVV10, 0.35 (39%) in optB88-vdW and 0.16 (18%) in RPBE. On average rev-vdW-DF2 put the 7 from the gas 0.56 eV (77%) too low, the 5 splittings on the surface 0.29 eV (31%) too low and the 3 recombinations 0.28 eV (22%) too high. In rev-vdW-DF2, 29 differences between them of over 0.2 eV (0.87 on average) were 58% off, and 86% had the right sign. So rev-vdW-DF2 missed our pass mark (0.2 eV and 25%, with differences under 50% off and 85% right in sign). RPBE met it. Trends between faces are barely tested. No measured case had a halogen, a precursor or a large ligand, or was on Mo or a silicide.", "In all 26 whole reactions that were checked against tabulated enthalpies (of metal halides, carbonyls and RuO₄), all four methods put the way from the gaseous precursor to the film too far uphill, by a mean 1.6 to 1.9 eV a molecule (47% to 57% of the mean size). Their spread doesn't show this error, and how it's shared among the steps is unknown.", "That check is of clean faces. Among spectators only two values were checked, water's binding among O on Ru and CO's barrier to burning among O on Rh (with 0.44 of a layer, against the measured 0.5), and the mean absolute error was 0.18 eV (20% of the mean size) in rev-vdW-DF2, 0.33 (37%) in r²SCAN+rVV10, 0.18 (21%) in optB88-vdW and 0.27 (30%) in RPBE. These are too few for a pass.", "A lower arrangement may exist. A fragment that is no step's reactant has seldom had such a start.", "Of 161 random states and tops on covered faces, a search twice as long from another seed found one lower by over 0.1 eV for 29 (18%), by 1.12 eV at most, and only a higher one for 25. It found one for 1 of the 2 that had none.", "In 14 random cases with no spin in the narrower cells, VASP's r²SCAN+rVV10 gave the saddles' heights over their two ends within 0.008 eV of this program's on average (1.0% of their mean size), and 0.04 eV at worst."], "outcome": "On the lowest proposed path DFT found no saddle, and its start relaxed straight to the products. The top is no stationary point: DFT relaxed it with its reacting coordinates held where PET-MAD's path was highest, and with springs on any other bond within the adsorbate that was about to part.", "top_above_the_reactants_eV": {"covered": {"r²SCAN+rVV10": 0.0, "RPBE": -0.05}, "clean": {"rev-vdW-DF2": 0.1, "r²SCAN+rVV10": 0.11, "optB88-vdW": 0.12, "RPBE": 0.12}}, "top_above_the_free_molecule_eV": {"covered": {"rev-vdW-DF2": -3.51, "r²SCAN+rVV10": -3.97, "optB88-vdW": -3.5, "RPBE": -2.18, "range": "1.79 eV, 54% of their mean size (0.47 eV without RPBE)", "signs": "agree"}, "clean": {"rev-vdW-DF2": -4.06, "r²SCAN+rVV10": -4.65, "optB88-vdW": -3.84, "RPBE": -2.91}}, "entrance": "PET-MAD pressed the molecule through the layer onto the slab and lifted it off in several ways, and DFT relaxed only the highest point of the lowest one or two, with the height of its centre held and springs that keep its bonds from stretching far, which can raise it. A point whose layer then moved by over 0.8 Å is passed over, so the easiest way in may be lower. It lay 2.5 Å from the slab, and at -0.72 eV against the free molecule in rev-vdW-DF2. So no clear barrier over the gas was seen, but the potential may hide one further in. In rev-vdW-DF2 it takes 0.8 eV/Å to hold it there, so it's on a steep slope, and the top lies elsewhere. The layer moved by up to 0.6 Å in that relaxation, so a point further in may lie higher.", "rates": {"about": "By transition-state theory, at kT/h over the highest in free energy of the top and the two sides, with no tunnelling, diffusion or count of equivalent paths. Where two fragments meet, a constant is per site, and is to be multiplied by both coverages. The adsorbate's atoms vibrate harmonically on a rigid slab, with imaginary modes and those under 50 cm⁻¹ raised to that, which understates the entropy of what is loosely bound. They leave out the layer's own vibrations and the entropy of its arrangements. The products apart have no energy here, so no rise to them is counted.", "°C": [200, 300, 400], "forward": {"rev-vdW-DF2_zero_point_change_to_the_top_eV": 0.01, "rev-vdW-DF2_prefactor_over_the_top_at_300_°C_per_s": "1.2e+12", "log10_rate_constant_per_s": {"rev-vdW-DF2": [12.3, 12.2, 12.2], "r²SCAN+rVV10": [11.9, 12.0, 12.0], "optB88-vdW": [12.3, 12.3, 12.2], "RPBE": [12.5, 12.4, 12.4], "range": [0.6, 0.4, 0.4], "range_without_RPBE": [0.4, 0.3, 0.2]}}, "from_the_gas": {"about": "Of an ideal gas that is trapped at every collision, and then either leaves or takes this step, on 15 sites a nm². It assumes a free way to where the path begins, which may be a ready hole in the layer, so the real chance may be orders of magnitude lower.", "collisions_per_site_and_s_at_10_Pa": [8600.0, 7800.0, 7200.0], "log10_chance_per_collision_if_the_way_in_is_free": {"rev-vdW-DF2": [0.0, 0.0, 0.0], "r²SCAN+rVV10": [0.0, 0.0, 0.0], "optB88-vdW": [0.0, 0.0, 0.0], "RPBE": [0.0, 0.0, 0.0], "range": [0.0, 0.0, 0.0], "range_without_RPBE": [0.0, 0.0, 0.0]}}}, "in_rev-vdW-DF2": {"apart": {"AlH3(N(CH3)3)*": "Al to 3 Ru; H to 1 Ru (×3)", "H*": "H to 3 Ru"}, "along_the_path": {"top": {"eV_against_the_top_on_the_structures_mesh": 0.0, "parting_Al1–H16_Å": 2.37, "bonded": "Al to 4 Ru; H to 1 Ru (×3); Al to a spectator's Cl"}, "after": {"eV_against_the_top_on_the_structures_mesh": -0.01, "parting_Al1–H16_Å": 2.81, "bonded": "Al to 3 Ru; H to 1 Ru (×3); Al to a spectator's Cl"}}, "at_the_top": {"bonds_to_the_slab_Å": {"Al1–Ru(s)": [2.47, 2.49, 3.06, 3.12], "H15–Ru(s)": [1.7], "H16–Ru(s)": [1.65], "H17–Ru(s)": [1.71]}, "own_bonds_Å": {"Al1–N6": 2.04, "C2–N6": 1.49, "N6–C7": 1.49, "N6–C11": 1.5, "Al1–H15": 1.8, "Al1–H17": 1.79}, "bader_charge_e": 1.06, "bader_charges_e": {"Al1": 2.22, "C2": 0.29, "N6": -1.15, "C7": 0.27, "C11": 0.26}, "work_function_eV": {"the_layer_alone": 5.26, "with_it": 3.61}, "wavenumbers_cm-1": "52 70 93 142 181 199 246 262 292 302 326 378 392 416 420 454 517 527 531 801 961 967 1032 1048 1084 1088 1114 1214 1217 1223 1389 1395 1423 1430 1432 1433 1451 1456 1464 1609 1655 1859 2938 2938 2945 3021 3023 3028 3050 3052 3060", "to_the_nearest_spectators_Å": ["Al1–Cl(l) 2.29", "H17–Cl(l) 2.75", "H15–Cl(l) 2.81"], "structure_Å": "Al1 0.00 0.00 2.03; C2 0.10 0.21 4.97; H3 -0.80 0.85 4.91; H4 0.99 0.84 4.85; H5 0.13 -0.29 5.95; N6 0.05 -0.82 3.90; C7 -1.16 -1.67 4.11; H8 -1.11 -2.13 5.11; H9 -2.06 -1.04 4.04; H10 -1.20 -2.45 3.34; C11 1.27 -1.68 4.02; H12 1.25 -2.46 3.25; H13 2.17 -1.06 3.88; H14 1.30 -2.13 5.02; H15 1.75 -0.17 1.65; H16 -0.06 -2.34 1.65; H17 -1.75 0.06 1.66; Ru(s) -0.01 2.32 0.04; Ru(s) 1.39 -0.06 -0.01; Ru(s) -0.02 -2.37 0.00; Ru(s) -1.41 -0.03 -0.02; Cl(l) 0.03 2.23 2.55; Cl(l) -4.04 -1.43 1.99; Cl(l) 4.06 1.40 1.97"}}, "notes": ["Where a top lies below the reactants or the products, the barrier is only the rise to the higher of those."], "doubts": ["Some of these results are doubtful; see the notes after them."], "notes_on_the_results": {"doubts": ["On PET-MAD 41 of 112 starts of AlH3(N(CH3)3)* on the clean face broke up, so it may split as it lands. Its state is only the lowest that stayed whole."]}, "run_times": ["a search for a fragment's layers with the learned potential PET-MAD (77 atoms): 969 s on 16 vCPUs (AMD EPYC).", "anneals by molecular dynamics, and relaxations with a learned potential, and not DFT (70 atoms): 92 s on one shared H100.", "relaxations with a learned potential, and not DFT (70 atoms): 1 s on one shared H100.", "rev-vdW-DF2 relaxation of a slab in our DFT code, 4 runs (70 atoms): 33 to 39 s each on 16 vCPUs (AMD EPYC).", "rev-vdW-DF2 single point on a slab in our DFT code, with a search for lower electronic states, 4 runs (70 to 87 atoms): 27 to 420 s each on 16 vCPUs (AMD EPYC, Intel Xeon).", "a search for a fragment's poses with the learned potential PET-MAD (81 atoms): 772 s on 16 vCPUs (AMD EPYC).", "a search for a step's saddles with the learned potential PET-MAD, 2 runs (81 to 87 atoms): 613 to 1,151 s each on 16 vCPUs (AMD EPYC, Intel Xeon).", "a search for a fragment's poses among spectators with the learned potential PET-MAD (87 atoms): 882 s on 16 vCPUs (Intel Xeon).", "rev-vdW-DF2 search for a saddle and its ends in our DFT code, with the learned potential PET-MAD choosing the steps (87 atoms): 982 s on 16 vCPUs (AMD EPYC).", "r²SCAN+rVV10 single point on a slab in our DFT code, with a search for lower electronic states, 2 runs (70 to 87 atoms): 141 to 217 s each on 16 vCPUs (AMD EPYC).", "optB88-vdW single point on a slab in our DFT code, with a search for lower electronic states, 2 runs (70 to 87 atoms): 41 to 178 s each on 16 vCPUs (AMD EPYC, Intel Xeon).", "RPBE single point on a slab in our DFT code, with a search for lower electronic states, 2 runs (70 to 87 atoms): 38 to 48 s each on 16 vCPUs (AMD EPYC).", "rev-vdW-DF2 force constants of an adsorbate by finite differences in our DFT code, 3 runs (87 atoms): 600 to 1,338 s each on 16 vCPUs (AMD EPYC, Intel Xeon)."]}